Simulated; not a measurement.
{"formula": "La6NiGe2", "space_group": "P-62m", "property": "orbital make-up of the electronic states", "method": {"name": "r²SCAN, with Löwdin's projections of the states", "program": "our DFT code", "known_error": "In our tests on 61 crystals, our DFT code and VASP agreed within 0.05 eV on a centre and 1 point on a share nine times in ten, but another choice of orbitals often changes a share by 10 to 60% of itself, and typically moves a centre by 0.1 eV, or by 0.3 for an early metal's d and 0.7 for a metal's p."}, "notes": ["Our DFT code projects the states on free atoms' orbitals, made orthogonal by Löwdin's method, and our own script averages over energy, so counts and shares are approximate.", "A shell's centre is the mean energy of the middle 80% of its filled states, over all its element's atoms, and its marks are the means around their 10% and 90% points. Its count includes its share of the bonds, so a formally empty shell has one too.", "Energies are from the Fermi level, and states are counted down to −12 eV, or −17 for La 5d, Ge 4s and Ge 4p. A shell may have gaps between its marks, so its centre is a mean and needn't be a level. Weight in a distant band can pull a mark far out, and the centre too.", "Densities of states are of both spins, and are converged to about 5%, except beside narrow peaks and in dips. Those at the Fermi level are averaged over about 0.1 eV, so beside a steep edge they take in its tail.", "The rest of the states lies in shells that aren't named, such as most elements' outer s, or in no orbital, as between the atoms. Most metals' empty p shells aren't projected on, so their neighbours' counts and shares take in part of that weight.", "The d shell of La is wide enough to take in part of the neighbours' states, so its weight in the filled states and at the Fermi level can be too high.", "The f shell of La is empty in the free atom, so its count is mixed in from other states, and its weight in the filled states and at the Fermi level depends much on the projection."], "values": {"filled_shells": {"La 5d": {"electrons_per_atom": 2.3, "centre_eV": -1.54, "lower_mark_eV": -4.3, "upper_mark_eV": -0.3}, "La 4f": {"electrons_per_atom": 0.2, "centre_eV": -1.22, "lower_mark_eV": -2.8, "upper_mark_eV": -0.1}, "Ni 3d": {"electrons_per_atom": 8.8, "centre_eV": -1.97, "lower_mark_eV": -2.4, "upper_mark_eV": -1.2}, "Ge 4s": {"electrons_per_atom": 1.4, "centre_eV": -7.96, "lower_mark_eV": -8.2, "upper_mark_eV": -7.6}, "Ge 4p": {"electrons_per_atom": 2.9, "centre_eV": -1.83, "lower_mark_eV": -2.7, "upper_mark_eV": -1.0}}, "states_at_the_fermi_level_per_eV_per_atom": 1.12, "mean_states_per_eV_per_atom_in_ranges_from_the_fermi_level": {"−1.5 to 0 eV": 0.84, "−0.3 to 0 eV": 0.76, "0 to 0.3 eV": 1.22, "0 to 1.5 eV": 1.19}, "shares_at_the_fermi_level_percent": {"La 5d": 71, "La 4f": 8, "Ni 3d": 7, "Ge 4p": 5, "the rest": 9}, "states_at_the_fermi_level_per_eV_per_atom_of_its_element": {"La 5d": 1.18, "La 4f": 0.14, "Ni 3d": 0.7, "Ge 4s": 0.016, "Ge 4p": 0.23}}, "structure": {"cell": {"a": 8.139, "c": 4.429}, "sites": [["La", "3f", 0.4383, 0, 0], ["La", "3g", 0.7695, 0, 0.5], ["Ni", "1a", 0, 0, 0], ["Ge", "2d", "1/3", "2/3", 0.5]], "relaxed_in": "r²SCAN", "starting_structure": "a calculated one from the Alexandria database"}, "ground_state": {"method": "r²SCAN", "program": "our DFT code", "energy_above_hull_meV_per_atom": 34, "magnetic_order": "none"}, "notes_on_the_results": {"notes": ["Within 1.5 eV of the Fermi level the density of states, per eV and atom and averaged over about 0.1 eV, is highest (1.60) at the upper end of that range. Within 1.5 eV of the Fermi level it is lowest (0.36) at −1.10 eV."]}, "run_times": {"this_property": ["Our DFT code, r²SCAN single point with density of states (9 atoms, 200 k-points, 1,500-point k-mesh for the density of states): 41 s on 16 vCPUs (AMD EPYC)."]}}